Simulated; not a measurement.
{"formula": "H2BOF3", "space_group": "P2_1/c", "property": "refractive index and optical absorption", "method": {"name": "r²SCAN+rVV10 by independent particles, moved to HSE06's gap, without excitons, local fields, phonons or spin–orbit coupling", "program": "dft", "known_error": "In our tests on three crystals of molecules or rare-gas atoms the refractive index was 6 to 9% too high, partly because their relaxed cells are denser than the measured ones."}, "notes": ["The onsets rest on HSE06's gap, which is too narrow in such crystals, and leave out excitons, which lower a real edge and so take back much of that error, or reverse it. In our two tests, that gap lay 0.3 and 0.4 eV above the measured edge of absorption.", "The remaining notes are on the crystal's structure and ground state.", "In a crystal of molecules, the gap in r²SCAN+rVV10 was typically 35 to 45% narrower than by G₀W₀ in our tests."], "values": {"refractive_index_at_long_wavelengths": 1.37, "electronic_permittivity": 1.87, "refractive_index_at_589_nm": 1.37, "refractive_index_at_589_nm_by_polarisation": {"at 14° from c": 1.35, "along b": 1.37, "at 41° from a": 1.38}, "birefringence_at_long_wavelengths": 0.028, "birefringence_at_589_nm": 0.028, "abbe_number": 150, "onset_of_direct_absorption_at_1_per_μm_eV": 10.81, "onset_above_band_gap_eV": 0.41, "onset_of_direct_absorption_at_10_per_μm_eV": 11.46, "direct_absorption_at_589_nm_per_μm": 0, "efficiency_of_an_ideal_solar_cell_0.5_μm_thick_by_direct_absorption_percent": 0.0}, "structure": {"cell": {"a": 4.602, "b": 7.688, "c": 8.165, "beta": 116.65}, "sites": [["H", "4e", 0.0009, 0.1535, 0.3238], ["H", "4e", 0.3245, 0.5393, 0.2668], ["B", "4e", 0.3906, 0.7031, 0.8762], ["O", "4e", 0.199, 0.632, 0.2899], ["F", "4e", 0.2151, 0.611, 0.9454], ["F", "4e", 0.311, 0.24, 0.9905], ["F", "4e", 0.4248, 0.608, 0.7401]], "relaxed_in": "r²SCAN+rVV10", "starting_structure": "a calculated one from the Materials Project"}, "ground_state": {"method": "r²SCAN+rVV10", "program": "dft", "energy_above_hull_meV_per_atom": 0, "magnetic_order": "none"}, "notes_on_the_results": {"notes": ["Every transition is moved up by 1.54 eV, which makes the least direct gap 10.39 eV, as in HSE06. That is also its band gap.", "The transition across r²SCAN+rVV10's least direct gap, at Γ, is forbidden or nearly so: its Kane energy 2|p|²/m is under 0.01 eV. The first transition at that point whose mean Kane energy is 1 eV or more lies 0.40 eV higher.", "Direct absorption that is under 1 per μm, but can still matter in a thick piece, begins at the least direct gap of 10.39 eV.", "Some polarisation reaches 1 per μm at 10.79 eV, and at 10.97 eV all of them do, a spread of 0.18 eV. The first polarisation lies along b and the last at 9° from c, 90° apart."]}, "run_times": {"this_property": ["HSE06 single point with band energies (28 atoms, 24 k-points, bands at 4 k-points): 16 s on 16 vCPUs (AMD EPYC).", "r²SCAN+rVV10 single point with independent-particle optics (28 atoms, 60 k-points, 30-point k-mesh for the optics, 145 bands, k·p interpolation between the k-points): 30 s on 16 vCPUs (AMD EPYC).", "r²SCAN+rVV10 single point with independent-particle optics (28 atoms, 60 k-points, 1 k-point for the optics, 58 empty bands): 12 s on 16 vCPUs (AMD EPYC).", "Together these used 15 vCPU-minutes."]}}